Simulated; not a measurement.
{"formula": "Y2NiC4", "space_group": "Ibam", "property": "Bader charges", "method": {"name": "r²SCAN, with Bader's analysis of the density", "program": "our DFT code", "known_error": "In our tests on over 100 crystals, our DFT code's and VASP's mean charges of an element differed by 0.01 e in the median, and by about 0.3 e at most, in perchlorates, where our DFT code's match a calculation with all the electrons."}, "notes": ["Sites are numbered by element in the order of the structure's list, and are given only where an element's atoms differ by 0.05 e or more.", "A Bader charge is not an oxidation state: in a salt it's usually smaller, and in an alloy it also counts how the atoms share the space.", "Our own script averages the atoms' charges, and gives any maximum of the density on a bond between two like atoms of a non-metal or metalloid to those atoms.", "Electrons between the atoms, as in an electride, count as an atom's unless the density has a maximum there."], "structure": {"cell": {"a": 7.403, "b": 9.715, "c": 5.053}, "sites": [["Y", "8j", 0.166, 0.3571, 0], ["Ni", "4a", 0, 0, 0.25], ["C", "8j", 0.1558, 0.6264, 0], ["C", "8j", 0.1722, 0.0845, 0]], "relaxed_in": "r²SCAN", "starting_structure": "a calculated one from the Open Quantum Materials Database"}, "values": {"mean_charges_e": {"Y": 1.88, "Ni": 0.37, "C": -1.03}, "charges_of_unlike_sites_e": {"C1": -1.16, "C2": -0.91}, "mean_basin_volumes_Å3": {"Y": 13.8, "Ni": 11.9, "C": 12.8}}, "ground_state": {"method": "r²SCAN", "program": "our DFT code", "energy_above_hull_meV_per_atom": 53, "magnetic_order": "none"}, "run_times": {"this_property": ["Our DFT code, r²SCAN single point with Bader charges (14 atoms, 576 k-points): 14 s on 16 vCPUs (AMD EPYC)."]}}